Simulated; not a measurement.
{"formula": "Na2VBr2Cl2", "space_group": "Cmmm", "property": "relaxed structure and formation energy", "method": {"name": "r²SCAN+U+rVV10 (U = 1 eV on V)", "program": "dft", "known_error": "On oxides and halides with a U in our tests, it missed measured formation enthalpies by 0.03 eV per atom and volumes by 2% on average. Its competing phases and elements may have used any of our builds. Put on one zero, their energies agreed within 0.13 meV per atom in nine of ten, but about one magnetic run in fifty ended in another state."}, "notes": ["A learned potential took the relaxation's first steps, and DFT finished it. No distortion of lower symmetry was looked for, except any that an order of spins or orbitals brings, so the crystal may be unstable against one.", "The hull is built from a list of measured and predicted phases of these elements, in the same method. Most of those were relaxed by a learned potential and then loosely by DFT, which in a few left the potential's cell as it was.", "The energies of the metals with a U, and of O₂, F₂ and Cl₂, each have a shift that is fitted to measured formation enthalpies.", "The formation energy is relative to bcc Na, V's fitted energy, solid Br₂ and Cl₂'s fitted energy.", "Our list of phases has no other structure of this formula, so none was compared.", "Its gap is called direct or indirect in the zone of the magnetic cell, which is twice as large as the crystal's primitive cell and folds its bands.", "In our tests on five chlorides and bromides, the gap in r²SCAN with a U was up to 1.5 eV too narrow.", "r²SCAN+U+rVV10 can choose the wrong magnetic order, or give one to a crystal that really has none."], "values": {"formation_energy_eV_per_atom": -1.711, "energy_above_hull_meV_per_atom": 13, "band_gap_eV": 3.27, "gap_is_direct": false, "least_direct_gap_eV": 3.28, "density_g_per_cm3": 3.16, "volume_Å3_per_atom": 24.63, "magnetic_order": "antiferromagnetic", "kind_of_order_is_decided_in_this_method": true, "net_moment_μB_per_formula_unit": 0.0, "dimensions_of_bonding": 3, "is_polar": false, "nearest_neighbours_Å": {"V–Cl": 2.52, "V–Br": 2.67, "Na–Cl": 2.75}, "neighbours": {"Na": "4 Cl at 2.75 Å and 2 Br at 2.90 Å [NaCl₄Br₂ octahedron, angles 81 to 99°]", "V": "2 Cl at 2.52 Å and 4 Br at 2.67 Å [VCl₂Br₄ octahedron]", "Br": "2 V at 2.67 Å and 2 Na at 2.90 Å", "Cl": "1 V at 2.52 Å and 4 Na at 2.75 Å"}, "shortest_distances_of_other_pairs_Å": {"Na–Na": 3.83, "V–V": 3.83, "Na–V": 3.98}, "lowest_mixture_of_other_formulas": [{"formula": "NaBr", "space_group": "Fm-3m", "share_of_atoms": 0.571, "formation_energy_eV_per_atom": -1.8, "structure_is_from": "the Materials Project"}, {"formula": "VCl2", "space_group": "P-3m1", "share_of_atoms": 0.429, "formation_energy_eV_per_atom": -1.623, "structure_is_from": "the Materials Project"}], "energy_above_that_mixture_meV_per_atom": 13}, "structure": {"cell": {"a": 7.769, "b": 11.59, "c": 3.83}, "sites": [["Na", "4e", 0.25, 0.25, 0], ["V", "2c", 0.5, 0, 0.5], ["Br", "4g", 0.2599, 0, 0], ["Cl", "4j", 0, 0.2824, 0.5]], "relaxed_in": "r²SCAN+U+rVV10 (U = 1 eV on V)", "before_relaxation": {"source": "a calculated one, made by putting other elements into a structure from the Materials Project or the Crystallography Open Database and relaxing it with the learned potential PET-OMat", "space_group": "C2/m", "cell": {"a": 8.038, "b": 11.942, "c": 3.901, "beta": 90.99}, "sites": [["Na", "4e", 0.25, 0.25, 0], ["V", "2c", 0, 0, 0.5], ["Br", "4i", 0.2267, 0, 0.0079], ["Cl", "4h", 0, 0.2106, 0.5]]}}, "notes_on_the_results": {"notes": ["The crystal's relaxation began in space group C2/m with 7 atoms in the primitive cell, and ended within 0.03 Å of the higher symmetry of space group Cmmm.", "Through its 2 Br and 4 Cl, Na shares edges with 4 Na and 4 V, and corners with 6 Na (Na–Cl/Br–Na 164 to 177°). Through its 4 Br and 2 Cl, V shares edges with 8 Na and 2 V.", "Occupations of the d shells' natural orbitals, out of 1 for each spin, with U = 1 eV on V: V, majority 0.99 × 3, 0.16 × 2 and minority 0.13 × 2, 0.03 × 3."]}, "run_times": {"relaxation_and_ground_state": ["r²SCAN+U+rVV10 single point, 8 runs: from 11 s (7 atoms, 54 k-points, light settings) to 20 s (14 atoms, 24 k-points, spin-polarised, light settings) on 4 vCPUs (Intel Xeon), summing to 2.1 min.", "r²SCAN+U+rVV10 single point, 6 runs (spin-polarised): from 5 s (14 atoms, 40 k-points, light settings) to 13 s (14 atoms, 128 k-points) on 16 vCPUs, summing to 50 s.", "r²SCAN+U+rVV10 relaxation, 4 runs (spin-polarised): from 11 s (7 atoms, 54 k-points, 6 steps) to 27 s (14 atoms, 36 k-points, 6 steps) on 16 vCPUs (Intel Xeon), summing to 63 s.", "r²SCAN+U+rVV10 single point with band energies, 3 runs (14 atoms, 128 k-points, spin-polarised): from 16 s (bands at 34 k-points) to 29 s (bands at 81 k-points) on 16 vCPUs (Intel Xeon), summing to 67 s.", "Together these used 56 vCPU-minutes."]}}